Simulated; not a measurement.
{"formula": "La3Zn3Ge2SbO14", "space_group": "P321", "property": "Seebeck coefficient against doping and temperature", "of": {"carriers": "holes"}, "method": {"name": "Boltzmann equation at a constant relaxation time, on r²SCAN's bands with spin–orbit coupling", "program": "The DFT code and BoltzTraP2 26.3.1", "known_error": "In our only tests with gaps over 1 eV in r²SCAN, on three oxides and TiCoSb, whose gaps reach 2.2 eV, it fell short of all 14 measured coefficients, typically by a third."}, "notes": ["BoltzTraP2 interpolated the bands from 183 k-points that symmetry leaves distinct, and misses further points near the edges by about 1 meV.", "Each mass is that of one parabolic band with as many holes and the same conductivity or Seebeck coefficient.", "The values without an axis are for grains of all orientations side by side.", "While one sign of carrier conducts, the coefficient depends on how the relaxation time changes with energy, and not on its length. The second set of values has scattering in proportion to the density of states, which in doped crystals missed measurements by more, nearly always falling short, and sometimes had the wrong sign.", "Doping only moves the Fermi level in the static crystal's bands, which is crude at 10²¹ per cm³. Phonon drag and polarons are left out, and whether the crystal can be so doped or so heated isn't calculated.", "The remaining notes are on the crystal's structure and ground state.", "The gap in r²SCAN is typically 20 to 30% too narrow, by our tests."], "caution": "Some of these results are doubtful; see the notes after them.", "values": {"net_doping_per_cm3": [1e+18, 1e+19, 1e+20, 1e+21], "seebeck_coefficient_microvolt_per_K": {"300 K": [734, 536, 338, 149], "600 K": [800, 601, 403, 206], "900 K": [835, 637, 439, 241]}, "seebeck_coefficient_with_scattering_by_density_of_states_microvolt_per_K": {"300 K": [688, 490, 293, 106], "600 K": [784, 586, 389, 201], "900 K": [834, 636, 438, 244]}, "seebeck_coefficient_by_axis_microvolt_per_K": {"a": {"300 K": [727, 528, 331, 141], "600 K": [782, 584, 386, 186], "900 K": [813, 614, 416, 217]}, "c": {"300 K": [740, 542, 344, 156], "600 K": [812, 613, 415, 220], "900 K": [849, 650, 452, 255]}}, "conductivity_over_relaxation_time_1e18_per_ohm_m_s": {"300 K": [0.0049, 0.049, 0.48, 4.3], "600 K": [0.0033, 0.033, 0.33, 3.0], "900 K": [0.0026, 0.026, 0.26, 2.5]}, "conductivity_over_relaxation_time_by_axis_1e18_per_ohm_m_s": {"a": {"300 K": [0.0033, 0.033, 0.32, 2.8], "600 K": [0.002, 0.02, 0.2, 1.8], "900 K": [0.0015, 0.015, 0.15, 1.3]}, "c": {"300 K": [0.008, 0.08, 0.79, 7.2], "600 K": [0.0059, 0.059, 0.58, 5.4], "900 K": [0.0049, 0.049, 0.49, 4.7]}}, "fermi_level_below_the_valence_band_top_eV": {"300 K": [-0.16, -0.1, -0.04, 0.03], "600 K": [-0.38, -0.26, -0.14, -0.02], "900 K": [-0.62, -0.44, -0.26, -0.07]}, "conductivity_mass_in_electron_masses": {"300 K": [5.8, 5.8, 5.9, 6.6], "600 K": [8.5, 8.5, 8.6, 9.3], "900 K": [11, 11, 11, 11]}, "seebeck_mass_in_electron_masses": {"300 K": [6.4, 6.4, 6.4, 6.1], "600 K": [5.4, 5.4, 5.3, 5.1], "900 K": [4.7, 4.7, 4.7, 4.5]}, "highest_power_factor_over_relaxation_time_1e10_W_per_m_K2_s": {"300 K": 9.8, "600 K": 13, "900 K": 14}, "doping_at_that_power_factor_per_cm3": {"300 K": 7e+20, "600 K": 1e+21, "900 K": 1e+21}, "seebeck_coefficient_at_that_power_factor_microvolt_per_K": {"300 K": 173, "600 K": 206, "900 K": 241}, "gap_of_these_bands_eV": 3.55}, "structure": {"cell": {"a": 8.328, "c": 5.238}, "sites": [["La", "3e", 0.4213, 0, 0], ["Zn", "3f", 0.7633, 0, 0.5], ["Ge", "2d", "1/3", "2/3", 0.5502], ["Sb", "1a", 0, 0, 0], ["O", "2d", "1/3", "2/3", 0.2169], ["O", "6g", 0.0837, 0.2238, 0.2192], ["O", "6g", 0.1516, 0.6811, 0.6994]], "relaxed_in": "r²SCAN", "starting_structure": "a measured one from the Crystallography Open Database"}, "ground_state": {"method": "r²SCAN", "program": "dft", "energy_above_hull_meV_per_atom": 3, "magnetic_order": "none"}, "notes_on_the_results": {"notes": ["The holes are so heavy that they may hop rather than move in bands, which the calculation assumes.", "The bands have a gap of 3.55 eV, against a gap of 3.55 eV without spin–orbit coupling. r²SCAN puts empty f bands too low and filled ones too high, so these results would be unreliable if the narrow f bands of La lay near a band edge, which this calculation doesn't tell.", "Within 0.3 eV of their top, the valence bands have maxima at L (one valley), at M (one valley, 0.06 eV lower), at a point near k = (0, 0.28, 0.17) (2 valleys, 0.22 eV lower) and at a point near k = (0.02, 0.27, 0.17) (4 valleys, 0.22 eV lower). Here k is in the reciprocal axes of the conventional cell. Valleys with a barrier of under 15 meV between them count as one.", "The highest power factor is sought among the dopings of 10¹⁷ to 10²¹ per cm³ that give the coefficient the carriers' own sign, and leave the Fermi level within 0.5 eV of the gap. At 600 and 900 K it is still rising at one of those limits.", "The remaining notes are on the crystal's structure and ground state.", "The crystal's relaxation began in space group C2 with 23 atoms in the primitive cell, and ended within 0.03 Å of the higher symmetry of space group P321."]}, "run_times": {"this_property": ["r²SCAN+SOC single point with band energies, 3 runs (23 atoms, 32 k-points): from 47 s (bands at 41 k-points) to 2.1 min (bands at 145 k-points) on 16 vCPUs (AMD EPYC), summing to 3.9 min.", "BoltzTraP2, band interpolation and Boltzmann transport (23 atoms, 30 bands, 183 irreducible k-points): 10 s on 4 vCPUs (AMD EPYC).", "BoltzTraP2, band interpolation and search for valleys (23 atoms, 30 bands, 183 irreducible k-points): 4 s on 4 vCPUs (AMD EPYC).", "Together these used 63 vCPU-minutes."]}}